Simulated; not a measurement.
{"formula": "Mg16CoAl12", "space_group": "Cm", "property": "Bader charges", "method": {"name": "r²SCAN, with Bader's analysis of the density", "program": "our DFT code", "known_error": "In our tests on over 100 crystals, our DFT code's and VASP's mean charges of an element differed by 0.01 e in the median, and by about 0.3 e at most, in perchlorates, where our DFT code's match a calculation with all the electrons."}, "notes": ["Sites are numbered by element in the order of the structure's list, and are given only where an element's atoms differ by 0.05 e or more.", "A Bader charge is not an oxidation state: in a salt it's usually smaller, and in an alloy it also counts how the atoms share the space.", "Our own script averages the atoms' charges, and gives any maximum of the density on a bond between two like atoms of a non-metal or metalloid to those atoms.", "Electrons between the atoms, as in an electride, count as an atom's unless the density has a maximum there.", "The remaining notes are on the crystal's structure and ground state.", "r²SCAN puts the magnetic metals Cr, Fe and Co too low in energy beside many of their compounds, so one that has been made can seem unstable, most of all where that element is among its competing phases.", "r²SCAN can give a metal moments that are too large, or that the real one lacks, and can choose the wrong order."], "caution": "The crystal's structure or ground state is in some doubt; see the notes after the results.", "values": {"mean_charges_e": {"Mg": 1.41, "Co": -2.95, "Al": -1.63}, "charges_of_unlike_sites_e": {"Mg1": 1.48, "Mg2": 1.51, "Mg3": 1.34, "Mg4": 1.43, "Mg5": 1.39, "Mg6": 1.43, "Mg7": 1.38, "Mg8": 1.41, "Mg9": 1.45, "Mg10": 1.33, "Al1": -2.36, "Al2": -0.58, "Al3": -1.91, "Al4": -1.92, "Al5": -1.78, "Al6": -0.99, "Al7": -1.74}, "mean_basin_volumes_Å3": {"Mg": 7.8, "Co": 33.8, "Al": 33.0}}, "structure": {"cell": {"a": 10.369, "b": 14.557, "c": 8.947, "beta": 124.65}, "sites": [["Mg", "2a", 0, 0, 0], ["Mg", "2a", 0.0169, 0, 0.3645], ["Mg", "2a", 0.3205, 0, 0.0621], ["Mg", "2a", 0.4001, 0, 0.6952], ["Mg", "4b", 0.0238, 0.3089, 0.6674], ["Mg", "4b", 0.0555, 0.3744, 0.3749], ["Mg", "4b", 0.2093, 0.2014, 0.0372], ["Mg", "4b", 0.3333, 0.3266, 0.3596], ["Mg", "4b", 0.3507, 0.3415, 0.7594], ["Mg", "4b", 0.4553, 0.1537, 0.9595], ["Co", "2a", 0.6898, 0, 0.7183], ["Al", "2a", 0.6539, 0, 0.1876], ["Al", "2a", 0.8235, 0, 0.5595], ["Al", "4b", 0.0034, 0.1887, 0.1727], ["Al", "4b", 0.1033, 0.0937, 0.7194], ["Al", "4b", 0.1923, 0.1853, 0.5385], ["Al", "4b", 0.2355, 0.4096, 0.9816], ["Al", "4b", 0.2719, 0.0911, 0.3408]], "relaxed_in": "r²SCAN", "starting_structure": "a calculated one from the Open Quantum Materials Database"}, "ground_state": {"method": "r²SCAN", "program": "our DFT code", "energy_above_hull_meV_per_atom": 56, "magnetic_order": "antiferromagnetic", "kind_of_order_is_decided_in_this_method": false}, "notes_on_the_results": {"notes": ["The remaining notes are on the crystal's structure and ground state.", "The magnetic order is undecided, since the lowest states are too close to rank with confidence."]}, "run_times": {"this_property": ["Our DFT code, r²SCAN single point with Bader charges (58 atoms, 96 k-points, spin-polarised): 7.7 min on 16 vCPUs (Intel Xeon)."]}}